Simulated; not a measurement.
{"formula": "Sr3Ca3As4P2", "space_group": "P-62m", "property": "band gap under pressure", "method": {"name": "r²SCAN+rVV10, from cells of slightly less and more volume with the shape and atoms relaxed, at 0 K", "program": "dft", "known_error": "In our tests of r²SCAN on nine mostly stiff crystals without moments, the gap's dE/d ln V was on average 1.0 eV from the measured one and its dE/dP 7 meV per GPa, though a soft crystal's error per GPa can be many times that."}, "caution": "Some of these results are doubtful; see the notes after them.", "structure": {"cell": {"a": 7.951, "c": 6.034}, "sites": [["Sr", "3f", 0.3527, 0, 0], ["Ca", "3g", 0.6948, 0, 0.5], ["As", "4h", "1/3", "2/3", 0.2945], ["P", "2e", 0, 0, 0.1931]], "relaxed_in": "r²SCAN+rVV10", "starting_structure": "a calculated one from the Open Quantum Materials Database"}, "values": {"gap_slope_with_pressure_meV_per_GPa": 4.1, "gap_slope_with_log_volume_eV": -0.2, "least_direct_gap_slope_with_log_volume_eV": -0.84, "hydrostatic_bulk_modulus_GPa": 49.8}, "ground_state": {"method": "r²SCAN+rVV10", "program": "dft", "energy_above_hull_meV_per_atom": 18, "band_gap_eV": 0.39, "magnetic_order": "none"}, "notes_on_the_results": {"notes": ["With 1% less and more volume (steps of 0.01 in ln V), and the shape and atoms relaxed, the pressure changes by +0.51 and −0.49 GPa, which is a bulk modulus of 49.8 GPa. Each 1% of volume changes a by 0.34% and c by 0.33%.", "The r²SCAN+rVV10 gap changes by +2 meV when squeezed and by −2 meV when stretched, so dE/d ln V is −0.20 eV and dE/dP is 4.1 meV per GPa.", "The least direct gap changes by +8 meV when squeezed and by −9 meV when stretched, so its dE/d ln V is −0.84 eV and its dE/dP is 16.9 meV per GPa.", "A slope of under 1 eV in the volume is within the method's error, so even its sign is unsure.", "The remaining notes are on the crystal's structure and ground state.", "In r²SCAN+rVV10, a gap as narrow as this crystal's is often half the real one, or less."]}, "run_times": {"this_property": ["r²SCAN+rVV10 relaxation in a fixed cell, 5 runs (12 atoms, 150 k-points): from 11 s (1 step) to 24 s (4 steps) on 16 vCPUs (AMD EPYC), summing to 89 s.", "r²SCAN+rVV10 single point with band energies, 3 runs (12 atoms, 80 k-points, bands at 28 k-points): 26 to 27 s each on 4 vCPUs (AMD EPYC), summing to 79 s.", "Together these used 29 vCPU-minutes."]}}